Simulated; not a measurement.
{"formula": "K2Na4Be2O5", "space_group": "P4_2/mnm", "property": "point defect", "of": {"defect": "interstitial H"}, "method": {"name": "HSE06 supercell at one k-point, with the atoms held where r²SCAN left them after a search in PBEsol, and corrected for its size", "program": "VASP 6.6.1, with our DFT code for the band gap and the permittivities, and pydefect 0.10.1 for the correction"}, "notes": ["Charges from +1 to −1 were calculated, in a supercell of 104 atoms whose images lie 11.8 Å apart. There, at one mean-value k-point, away from Γ, VASP relaxed eleven defect structures with PBEsol, and then, with r²SCAN, the best at each charge that the defect held. A relaxation stops, often at its first step in the second functional, once it is predicted to gain under 4 meV more in the first or 8 meV in the second, and that gain is counted. One that runs out of steps may have up to 50 meV left. The size correction (after Kumagai and Oba) uses a static permittivity of 6.4 to 7.3 by axis.", "Only its likeliest places were calculated, so a lower one may have been missed. Only the nearest neighbours are listed, so longer bonds may be left out.", "The remaining notes are on the crystal's structure and ground state.", "The gap in r²SCAN is typically 20 to 30% too narrow, by our tests."], "caution": "Some of these results are doubtful; see the notes after them.", "values": {"host_band_gap_eV": 4.14, "stable_charges": null, "transition_levels": [{"charges": "+1/-1", "above_valence_band_eV": null, "below_conduction_band_eV": null}]}, "structure": {"cell": {"a": 5.923, "c": 9.948}, "sites": [["K", "4f", 0.32, 0.32, 0], ["Na", "4d", 0, 0.5, 0.25], ["Na", "4e", 0, 0, 0.2256], ["Be", "4g", 0.1873, 0.8127, 0], ["O", "2a", 0, 0, 0], ["O", "8j", 0.2257, 0.2257, 0.3619]], "relaxed_in": "r²SCAN", "starting_structure": "a calculated one from the Materials Project"}, "ground_state": {"method": "r²SCAN", "program": "our DFT code", "energy_above_hull_meV_per_atom": 0, "magnetic_order": "none"}, "notes_on_the_results": {"notes": ["VASP then ran HSE06 on three of the defect's structures and on the perfect cell, with the atoms held. Those are the states that were stable in r²SCAN or might become so, and the hybrid hasn't tested any other charge. The valence-band top is the perfect cell's highest level, moved by r²SCAN's step from its k-point to the true top, and the gap of 4.1 eV is HSE06's by our DFT code.", "As the Fermi level rises through the gap, the defect's charge seems to go from +1 to −1. (+1/−1) isn't settled: at a charge of 0, the study in r²SCAN, with self-interaction taken out, traps its electron, and the hybrid binds it less than that study does, and by under 0.6 eV if at all, on a structure from that study. Whatever that state's energy, the charges +1 and −1 cross 3.06 eV above the valence-band top and 1.09 eV below the conduction-band bottom, so the donor level is at least that deep. The charge of −1 may not be stable at all, since the state at a charge of 0 may lie lower.", "Counting from the valence-band top, the study from r²SCAN's energies, in the same gap, has (+1/0) at 2.93 eV; (0/−1) at 2.99 eV. That study's energy at a charge of 0 isn't plain r²SCAN's, whose self-interaction tends to spread a carrier. The trapped electron's energy is taken from its orbital, as calculated in the same structure without that carrier. Not all of that study's levels are settled.", "At a charge of +1, it has 1 O at 0.97 Å. At a charge of −1, it has 2 Be at 1.71 to 2.35 Å, 2 Na at 2.24 Å and 2 K at 2.33 to 2.37 Å.", "With self-interaction taken out, the study in r²SCAN traps an electron 1.21 eV from the conduction-band bottom, at a charge of 0. Methods can differ by half an eV or more on such a carrier, even on one structure.", "These further numbers aren't settled. A state at a charge of 0 isn't counted, since a carrier is bound less than in r²SCAN with its self-interaction taken out. If it is counted, then by HSE06's own states, at +1, 0 and −1, the metastable (+1/0) lies 0.08 eV below the conduction-band bottom.", "HSE06 often makes so wide a gap too narrow, by a few tenths of an eV or, in the widest, by over 2 eV, so levels may lie further from one edge or both than is given, and one just inside the true gap may be missed."], "on_the_method": {"known_error": "This sort of defect wasn't checked systematically, but donors' levels deeper than 0.1 eV were 0.3 eV from measured ones on average, and anion vacancies' 0.5 eV."}}, "run_times": {"this_property": ["Our DFT code, r²SCAN single point (26 atoms, 36 k-points): 16 s on 4 vCPUs (Intel Xeon).", "Our DFT code, HSE06 single point with band energies (26 atoms, 18 k-points, bands at 1 k-point): 33 s on 16 vCPUs (AMD EPYC).", "Our DFT code, r²SCAN single point with band energies (26 atoms, 75 k-points, bands at 4 k-points): 12 s on 4 vCPUs (Intel Xeon).", "Our DFT code, r²SCAN DFPT Γ-point phonons, permittivity and Born charges with their ground state (26 atoms, 36 k-points, further k-points of its own for the field's response): 37 s on 16 vCPUs (AMD EPYC).", "pydefect, finite-size charge corrections, 21 runs: 2 to 5 s each on 4 vCPUs, summing to 59 s.", "Its runs, timed or not, include those on the perfect crystal, and the semilocal search for the defect's structures."]}}